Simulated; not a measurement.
{"formula": "AgCu2PS4", "space_group": "Pmn2_1", "property": "point defect", "of": {"defect": "interstitial H"}, "method": {"name": "HSE06 supercell at one k-point, with the atoms held where r²SCAN left them after a search in PBEsol, and corrected for its size", "program": "VASP 6.6.1, with our DFT code for the band gap and the permittivities, and pydefect 0.10.1 for the correction", "known_error": "Hydrogen's levels were 0.09 eV from measured ones on average in eight semiconductors."}, "notes": ["Charges from +1 to −1 were calculated, in a supercell of 64 atoms whose images lie 11.6 Å apart. There, at one mean-value k-point, away from Γ, VASP relaxed 13 defect structures with PBEsol, and then, with r²SCAN, the best at each charge that the defect held. A relaxation stops, often at its first step in the second functional, once it is predicted to gain under 4 meV more in the first or 8 meV in the second, and that gain is counted. One that runs out of steps may have up to 50 meV left. The size correction (after Kumagai and Oba) uses a static permittivity of 9.3 to 9.8 by axis.", "Only its likeliest places were calculated, so a lower one may have been missed. Only the nearest neighbours are listed, so longer bonds may be left out.", "The remaining notes are on the crystal's structure and ground state.", "r²SCAN puts Cu's and Ag's filled d levels too high, so such a compound's gap is typically 0.6 to 1.1 eV too narrow, and can close."], "caution": "Some of these results are doubtful; see the notes after them.", "values": {"host_band_gap_eV": 2.42, "stable_charges": [1, -1], "transition_levels": [{"charges": "+1/-1", "above_valence_band_eV": 1.06, "below_conduction_band_eV": 1.36}]}, "structure": {"cell": {"a": 7.634, "b": 6.267, "c": 6.176}, "sites": [["Ag", "2a", 0, 0.1481, 0], ["Cu", "4b", 0.2486, 0.3189, 0.501], ["P", "2a", 0, 0.813, 0.5087], ["S", "2a", 0, 0.1344, 0.5936], ["S", "2a", 0, 0.7789, 0.1741], ["S", "4b", 0.2204, 0.6624, 0.6334]], "relaxed_in": "r²SCAN", "starting_structure": "a calculated one from the Materials Project"}, "ground_state": {"method": "r²SCAN", "program": "our DFT code", "energy_above_hull_meV_per_atom": 0, "magnetic_order": "none"}, "notes_on_the_results": {"notes": ["VASP then ran HSE06 on three of the defect's structures and on the perfect cell, with the atoms held. Those are the states that were stable in r²SCAN or might become so, and the hybrid hasn't tested any other charge. The valence-band top is the perfect cell's highest level, moved by r²SCAN's step from its k-point to the true top, and the gap of 2.4 eV is HSE06's by our DFT code.", "As the Fermi level rises through the gap, the defect's charge goes from +1 to −1. (+1/−1) lies 1.06 eV above the valence-band top and 1.36 eV below the conduction-band bottom. It takes more than one electron at once (negative U), and there the charge 0 lies 0.53 eV higher.", "Counting from the valence-band top, the study from r²SCAN's energies, in the same gap, has (+1/−1) at 1.00 eV.", "At a charge of +1, it has 1 S at 1.36 Å. At a charge of −1, it has 1 P at 1.43 Å.", "HSE06 often makes so wide a gap too narrow, by a few tenths of an eV or, in the widest, by over 2 eV, so levels may lie further from one edge or both than is given, and one just inside the true gap may be missed."]}, "run_times": {"this_property": ["Our DFT code, r²SCAN single point (16 atoms, 36 k-points): 14 s on 4 vCPUs (AMD EPYC).", "Our DFT code, HSE06 single point with band energies (16 atoms, 36 k-points, bands at 4 k-points): 96 s on 16 vCPUs (AMD EPYC).", "Our DFT code, r²SCAN single point with band energies (16 atoms, 64 k-points, bands at 4 k-points): 18 s on 4 vCPUs (AMD EPYC).", "Our DFT code, r²SCAN DFPT Γ-point phonons, permittivity and Born charges with their ground state (16 atoms, 54 k-points, 54-point k-mesh for the density and further k-points of its own for the field's response): 81 s on 16 vCPUs (AMD EPYC).", "pydefect, finite-size charge corrections, 15 runs: 2 to 3 s each on 4 vCPUs, summing to 31 s.", "Its runs, timed or not, include those on the perfect crystal, and the semilocal search for the defect's structures."]}}